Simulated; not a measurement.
{"material": "amorphous SiO₂/largely crystalline HfO₂ with an oxide layer of 50% Lu and 50% Tl", "family": "dipole layers between amorphous silica and largely crystalline hafnia", "design": {"dopant": "Tl", "codopant": "Lu", "share": 50}, "added_cations_1e14_per_cm2": {"Lu": 3.63, "Tl": 3.63}, "method": "Learned potentials made this structure. NEP89 quenched the two films, and PET-MAD relaxed them, and then, with every mass set to 25 u, melted the middle of the stack at 5000 K, held it at 3200 K for 4.5 ps, cooled it to 1400 K in 9 ps and then to 100 K, and relaxed it. r²SCAN at 500 eV (PAW, Γ point, dipole correction) then relaxed it for up to 12 steps, towards 0.12 eV/Å. Atoms tagged 0 stayed where the potentials put them, and those tagged 2 moved as one body. The undoped stacks' and crystalline oxides' values were calculated beforehand in the DFT code, with the same PAW files. A threshold shift is the vacuum step of a blank, which is the same stack with a layer of HfO₂, less this stack's.", "check_against_measurements": "This method missed its check: for six elements, differences between mean shifts were 0.32 V off, where 0.25 was allowed and predicting no change gives 0.44. That supports a large change's direction, and not its size. The other quantities are unchecked. No measured shift was compared for Lu. No measured shift was compared for Tl.", "limits": "There is no silicon channel, gate metal or fixed charge, and the layer was put at the interface by hand. The potentials have no explicit long-range electrostatics. PET-MAD's energies favour large dipoles more than r²SCAN's do, so it probably exaggerates differences between layers. The slab's free faces can set its gap. The melt's height is fixed by an assumed volume for each oxide, which the added thickness mostly repeats.", "note": "This is one small glass. Its step scatters from glass to glass by 0.6 to 1.2 V, depending on the layer, so only the mean of many is a prediction. A state's shares are as the DFT code divides it among the atoms, and another division would give other shares.", "zero_of_the_shifts": "The blank only adds HfO₂ to HfO₂, which should shift nothing, yet its vacuum step lies 0.26 ± 0.05 V from that of the stack with no layer, for an unknown cause. So the zero of these shifts is unsure by about that much, and those from the blank were mostly more negative than the measured ones.", "threshold_shift_of_all_cells_V": {"mean": -0.734, "standard_error": 0.084, "cells": 125, "mean_from_the_stack_with_no_layer": -0.454}, "r2SCAN": {"vacuum_step_hafnia_less_silica_eV": -1.277, "slab_gap_eV": 3.575, "highest_filled_state_shares": {"O": 0.61, "Si": 0.02, "Hf": 0.01, "Tl": 0.33, "Lu": 0.03}, "lowest_empty_state_shares": {"O": 0.38, "Si": 0.0, "Hf": 0.58, "Tl": 0.03, "Lu": 0.0}, "threshold_shift_V": 0.543, "largest_force_left_eV_per_angstrom": 0.225, "dopants": {"Lu": {"effective_coordination_number": 4.76, "oxygen_bond_angstrom": 2.179, "share_of_its_oxygens_on_Si": 0.47, "share_of_its_oxygens_on_Hf": 0.53}, "Tl": {"effective_coordination_number": 3.41, "oxygen_bond_angstrom": 2.581, "share_of_its_oxygens_on_Si": 0.62, "share_of_its_oxygens_on_Hf": 0.38}}, "Si_O_Si_bridges": 44, "oxygens_on_one_Si": 8, "O_O_bonds": 0}, "structure_from_the_learned_potentials": {"cell_angstrom": [10.5, 10.5, 29.0], "elements": "O O Si O O O O O O O Si O O O Si Si O O Si Si O O Si Si O O Si O Si Si O Si Si Si Si Si O Si Si O Si O Si O O O O O Si O O O O O O Si O O O O O O O Si O O Si O O O O O O Hf Hf Hf O O O Hf O O O O O Hf O O O Hf Hf Hf O O O Hf O O O O O Hf O O O O O O O Hf O O O O Hf O Hf O O Hf Hf O O O Hf O O O O O Hf O Hf Hf Hf Hf O Hf O O O Hf O Hf Tl Tl Lu Tl Lu O O Lu Lu O O O O O O Tl", "tags": "1010001011010010111101101000001110001111111110101111000010000010000101112211222121112211111212222121121221212212111112122111222222211112111222211111111111111111", "positions_angstrom": [[8.449, 8.927, 10.037], [10.096, 2.97, 6.124], [1.17, 9.928, 11.328], [10.276, 7.886, 8.247], [8.275, 9.634, 7.604], [0.673, 5.413, 7.365], [8.314, 4.898, 10.442], [6.567, 9.819, 5.459], [0.358, 5.8, 9.748], [1.006, 0.991, 11.861], [7.968, 6.648, 6.473], [6.163, 6.89, 13.837], [10.433, 0.871, 7.668], [6.603, 4.826, 8.465], [6.303, 8.361, 13.216], [10.237, 1.318, 6.114], [5.871, 3.792, 14.791], [6.223, 9.405, 14.532], [5.859, 1.682, 11.236], [4.006, 5.152, 11.455], [8.426, 7.992, 5.617], [3.778, 4.944, 13.018], [5.653, 2.243, 14.37], [3.906, 7.888, 8.023], [3.4, 6.668, 11.127], [9.047, 0.356, 5.489], [1.273, 0.52, 8.499], [5.052, 3.951, 6.643], [8.095, 9.594, 5.991], [8.754, 8.41, 8.555], [6.068, 2.06, 12.79], [3.853, 8.251, 11.086], [3.339, 2.474, 9.942], [2.573, 0.771, 5.959], [4.541, 2.48, 7.094], [5.128, 10.182, 6.124], [2.683, 9.287, 11.528], [7.248, 10.308, 15.444], [7.962, 9.981, 11.191], [7.627, 8.955, 12.437], [6.764, 4.437, 10.041], [5.064, 8.553, 12.13], [10.1, 1.867, 11.831], [3.21, 4.001, 10.544], [9.584, 2.499, 13.194], [2.347, 10.496, 7.395], [4.23, 1.608, 11.01], [4.578, 6.407, 7.874], [9.839, 4.437, 9.946], [10.349, 3.226, 10.902], [5.604, 5.163, 10.954], [6.6, 2.846, 10.345], [7.896, 7.128, 8.042], [5.435, 1.147, 6.806], [3.135, 2.264, 6.298], [9.962, 4.317, 7.086], [6.548, 0.255, 10.859], [4.354, 2.448, 8.7], [2.32, 7.533, 7.784], [6.473, 6.124, 6.116], [8.878, 5.3, 6.363], [1.109, 0.936, 5.279], [4.164, 8.499, 9.503], [0.96, 6.769, 8.259], [9.624, 3.639, 8.533], [4.681, 8.892, 7.009], [5.628, 5.337, 7.266], [1.973, 1.809, 9.32], [3.78, 10.468, 5.2], [0.162, 8.979, 12.097], [9.004, 0.732, 11.321], [0.968, 9.967, 9.679], [5.786, 5.611, 21.79], [7.041, 2.109, 23.371], [8.583, 3.814, 18.237], [5.947, 2.131, 19.612], [8.509, 5.613, 21.976], [5.787, 2.109, 21.789], [5.749, 0.36, 23.746], [3.696, 7.296, 17.989], [5.747, 7.366, 23.745], [2.34, 5.843, 18.546], [4.501, 2.021, 18.179], [8.816, 3.854, 16.266], [0.494, 3.861, 23.737], [9.625, 7.361, 22.264], [4.701, 9.18, 18.081], [10.213, 7.366, 19.921], [10.082, 5.447, 18.093], [3.304, 0.268, 18.406], [8.42, 0.402, 18.489], [7.043, 9.108, 23.371], [7.581, 5.863, 18.372], [3.261, 2.112, 21.985], [5.79, 9.106, 21.787], [9.624, 3.861, 22.263], [0.495, 0.36, 23.738], [4.946, 7.323, 20.004], [8.511, 9.11, 21.977], [4.617, 3.882, 20.086], [10.061, 9.563, 17.999], [4.373, 7.364, 22.275], [9.783, 2.008, 18.158], [8.191, 7.359, 23.794], [2.936, 3.861, 23.797], [7.219, 10.08, 17.03], [5.748, 3.863, 23.746], [2.052, 2.155, 17.962], [8.188, 3.861, 23.789], [1.786, 9.11, 23.371], [9.872, 3.833, 20.083], [0.494, 7.361, 23.738], [3.126, 4.007, 16.272], [7.137, 3.82, 19.837], [5.995, 5.467, 19.624], [4.236, 1.596, 14.732], [0.702, 2.106, 19.591], [0.537, 5.605, 21.781], [7.722, 8.548, 19.079], [1.787, 5.609, 23.37], [7.043, 5.611, 23.37], [1.909, 3.755, 19.854], [4.591, 0.319, 20.155], [7.075, 0.425, 19.954], [9.624, 0.362, 22.265], [3.259, 9.114, 21.985], [2.935, 0.362, 23.8], [3.26, 5.613, 21.984], [0.534, 2.109, 21.783], [8.19, 0.36, 23.792], [4.375, 0.362, 22.276], [9.825, 0.376, 20.176], [9.01, 7.3, 18.095], [0.669, 9.269, 19.696], [5.937, 9.193, 19.678], [4.376, 3.864, 22.274], [3.645, 7.104, 16.065], [3.333, 3.863, 18.303], [0.529, 1.262, 15.396], [0.536, 9.106, 21.783], [8.507, 2.11, 21.977], [1.788, 2.111, 23.369], [2.933, 7.361, 23.798], [0.752, 5.425, 19.692], [0.334, 5.457, 15.65], [0.341, 6.738, 12.339], [4.397, 5.323, 14.971], [3.456, 9.209, 14.615], [0.224, 9.682, 15.97], [2.263, 8.581, 18.77], [1.87, 0.42, 19.84], [2.442, 1.946, 15.802], [9.138, 2.091, 15.122], [2.432, 10.36, 16.633], [7.326, 2.12, 18.074], [6.9, 1.398, 15.109], [4.823, 5.45, 18.004], [9.772, 7.633, 16.308], [8.842, 10.313, 15.1], [7.794, 5.084, 13.646]]}, "structure_after_r2SCAN": {"cell_angstrom": [10.5, 10.5, 29.0], "elements": "O O Si O O O O O O O Si O O O Si Si O O Si Si O O Si Si O O Si O Si Si O Si Si Si Si Si O Si Si O Si O Si O O O O O Si O O O O O O Si O O O O O O O Si O O Si O O O O O O Hf Hf Hf O O O Hf O O O O O Hf O O O Hf Hf Hf O O O Hf O O O O O Hf O O O O O O O Hf O O O O Hf O Hf O O Hf Hf O O O Hf O O O O O Hf O Hf Hf Hf Hf O Hf O O O Hf O Hf Tl Tl Lu Tl Lu O O Lu Lu O O O O O O Tl", "tags": "1010001011010010111101101000001110001111111110101111000010000010000101112211222121112211111212222121121221212212111112122111222222211112111222211111111111111111", "positions_angstrom": [[8.505, 8.877, 10.058], [10.096, 2.97, 6.124], [1.269, 10.059, 11.404], [10.276, 7.886, 8.247], [8.275, 9.634, 7.604], [0.673, 5.413, 7.365], [8.327, 4.933, 10.411], [6.567, 9.819, 5.459], [0.375, 5.834, 9.72], [1.06, 1.151, 11.804], [7.968, 6.648, 6.473], [6.295, 6.874, 13.681], [10.433, 0.871, 7.668], [6.603, 4.826, 8.465], [6.4, 8.367, 13.137], [10.237, 1.318, 6.114], [6.068, 3.716, 14.537], [6.325, 9.322, 14.519], [5.886, 1.666, 11.083], [4.02, 5.18, 11.36], [8.426, 7.992, 5.617], [3.833, 4.9, 12.907], [5.793, 2.182, 14.158], [3.906, 7.888, 8.023], [3.436, 6.716, 11.09], [9.047, 0.356, 5.489], [1.273, 0.52, 8.499], [5.052, 3.951, 6.643], [8.095, 9.594, 5.991], [8.754, 8.41, 8.555], [6.234, 1.908, 12.622], [3.91, 8.286, 11.046], [3.322, 2.502, 9.918], [2.573, 0.771, 5.959], [4.541, 2.48, 7.094], [5.128, 10.182, 6.124], [2.772, 9.372, 11.461], [7.2, 10.301, 15.479], [7.974, 10.04, 11.085], [7.698, 9.088, 12.407], [6.785, 4.452, 10.021], [5.172, 8.58, 12.038], [10.091, 1.917, 11.733], [3.196, 4.048, 10.455], [9.377, 2.454, 13.047], [2.347, 10.496, 7.395], [4.242, 1.649, 10.981], [4.578, 6.407, 7.874], [9.854, 4.483, 9.921], [10.393, 3.315, 10.899], [5.614, 5.183, 10.891], [6.633, 2.857, 10.255], [7.896, 7.128, 8.042], [5.435, 1.147, 6.806], [3.135, 2.264, 6.298], [9.962, 4.317, 7.086], [6.579, 0.253, 10.637], [4.354, 2.448, 8.7], [2.32, 7.533, 7.784], [6.473, 6.124, 6.116], [8.878, 5.3, 6.363], [1.109, 0.936, 5.279], [4.21, 8.533, 9.47], [0.96, 6.769, 8.259], [9.624, 3.639, 8.533], [4.681, 8.892, 7.009], [5.628, 5.337, 7.266], [1.967, 1.826, 9.285], [3.78, 10.468, 5.2], [0.432, 9.251, 12.522], [9.089, 0.726, 11.139], [0.962, 10.004, 9.749], [6.2, 5.605, 21.231], [7.455, 2.103, 22.812], [8.978, 3.873, 17.794], [6.379, 2.104, 19.063], [8.923, 5.607, 21.418], [6.2, 2.104, 21.23], [6.163, 0.354, 23.187], [4.008, 7.247, 17.549], [6.161, 7.36, 23.187], [2.795, 5.712, 18.115], [4.93, 2.048, 17.626], [9.145, 3.99, 15.807], [0.908, 3.856, 23.179], [10.039, 7.355, 21.705], [4.799, 9.146, 17.605], [10.506, 7.315, 19.458], [10.543, 5.464, 17.543], [3.696, 0.379, 17.841], [8.857, 0.377, 17.967], [7.457, 9.102, 22.812], [8.001, 5.786, 17.827], [3.675, 2.106, 21.426], [6.203, 9.1, 21.229], [10.037, 3.855, 21.704], [0.909, 0.355, 23.18], [5.335, 7.306, 19.428], [8.925, 9.104, 21.418], [5.033, 3.892, 19.538], [10.349, 9.384, 17.522], [4.787, 7.358, 21.717], [10.213, 1.993, 17.559], [8.604, 7.354, 23.235], [3.349, 3.856, 23.239], [6.97, 10.16, 17.062], [6.161, 3.858, 23.187], [2.438, 2.165, 17.47], [8.602, 3.855, 23.231], [2.2, 9.104, 22.812], [10.271, 3.828, 19.53], [0.907, 7.355, 23.18], [3.31, 4.012, 15.829], [7.529, 3.811, 19.317], [6.379, 5.479, 19.046], [4.38, 1.507, 14.483], [1.092, 2.069, 19.062], [0.951, 5.599, 21.223], [8.018, 8.357, 18.547], [2.201, 5.603, 22.811], [7.456, 5.605, 22.812], [2.283, 3.704, 19.379], [5.003, 0.371, 19.577], [7.532, 0.419, 19.46], [10.038, 0.356, 21.706], [3.672, 9.108, 21.426], [3.348, 0.356, 23.242], [3.673, 5.607, 21.425], [0.948, 2.103, 21.224], [8.604, 0.354, 23.234], [4.789, 0.356, 21.718], [10.21, 0.4, 19.608], [9.41, 7.262, 17.55], [1.029, 9.201, 19.154], [6.311, 9.227, 19.012], [4.789, 3.858, 21.715], [3.779, 7.112, 15.638], [3.705, 3.842, 17.818], [0.638, 1.198, 14.836], [0.95, 9.101, 21.224], [8.921, 2.104, 21.418], [2.202, 2.105, 22.811], [3.347, 7.356, 23.24], [1.162, 5.425, 19.176], [0.731, 5.395, 15.097], [-0.062, 6.981, 12.254], [4.699, 5.357, 14.739], [3.529, 9.178, 14.318], [0.45, 9.626, 15.364], [2.432, 8.219, 18.334], [2.258, 0.349, 19.255], [2.517, 1.991, 15.316], [9.225, 2.056, 15.043], [2.531, 10.377, 16.25], [7.798, 2.129, 17.522], [6.988, 1.334, 14.948], [5.236, 5.419, 17.385], [10.043, 7.582, 15.692], [8.861, 10.339, 15.514], [8.046, 5.01, 13.554]]}, "run_times": ["melt and quench of 2 cells with the learned potential PET-MAD, 64 runs (160 atoms): 1,968 to 5,215 s each on 4 vCPUs (AMD EPYC, Intel Xeon).", "r²SCAN relaxation, 125 runs (160 atoms): 128 to 1,288 s each on 16 vCPUs (AMD EPYC, Intel Xeon).", "HSE06 single point, 4 runs (160 atoms): 514 to 918 s each on 16 vCPUs (AMD EPYC, Intel Xeon)."]}